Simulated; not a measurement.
{"formula": "C11H14N2OS", "space_group": "P-1", "property": "band gap under pressure", "method": {"name": "r²SCAN+rVV10, from cells of slightly less and more volume with the shape and atoms relaxed, at 0 K", "program": "dft", "known_error": "In our tests of r²SCAN on nine mostly stiff crystals without moments, the gap's dE/d ln V was on average 1.0 eV from the measured one and its dE/dP 7 meV per GPa, though a soft crystal's error per GPa can be many times that."}, "notes": ["Its molecules, chains or layers are only weakly bound to one another, so the modulus, and any slope per GPa, is rough.", "The remaining notes are on the crystal's structure and ground state.", "In a crystal of molecules, the gap in r²SCAN+rVV10 was typically 35 to 45% narrower than by G₀W₀ in our tests."], "caution": "Some of these results are doubtful; see the notes after them.", "values": {"gap_slope_with_pressure_meV_per_GPa": -51.4, "gap_slope_with_log_volume_eV": 0.56, "least_direct_gap_slope_with_log_volume_eV": 0.43, "hydrostatic_bulk_modulus_GPa": 10.9}, "structure": {"cell": {"a": 7.677, "b": 7.864, "c": 9.81, "alpha": 86.91, "beta": 77.47, "gamma": 65.31}, "sites": [["C", "2i", -0.0256, 0.2501, 0.429], ["C", "2i", 0.1123, 0.0642, 0.3573], ["C", "2i", 0.1382, 0.7453, 0.0055], ["C", "2i", 0.1514, 0.5732, 0.0562], ["C", "2i", 0.2639, 0.7536, 0.8827], ["C", "2i", 0.2901, 0.4064, 0.9858], ["C", "2i", 0.3024, 0.2224, 0.0424], ["C", "2i", 0.4048, 0.5901, 0.8095], ["C", "2i", 0.4152, 0.4181, 0.8624], ["C", "2i", 0.4599, 0.3997, 0.3226], ["C", "2i", 0.4659, 0.8462, 0.3041], ["H", "2i", -0.0215, 0.7174, 0.4825], ["H", "2i", 0.0288, 0.8723, 0.0625], ["H", "2i", -0.037, 0.3593, 0.3528], ["H", "2i", 0.0488, 0.5683, 0.1501], ["H", "2i", 0.1712, 0.7481, 0.5378], ["H", "2i", 0.1722, 0.2431, 0.1231], ["H", "2i", 0.2518, 0.8874, 0.8401], ["H", "2i", 0.3112, 0.1279, 0.9612], ["H", "2i", 0.2929, 0.7914, 0.2038], ["H", "2i", 0.3324, 0.0671, 0.4456], ["H", "2i", 0.3095, 0.4459, 0.3079], ["H", "2i", 0.4323, 0.1531, 0.0873], ["H", "2i", 0.4532, 0.4896, 0.4064], ["H", "2i", 0.4913, 0.7436, 0.6425], ["O", "2i", 0.0591, 0.978, 0.2874], ["N", "2i", 0.304, 1.0002, 0.372], ["N", "2i", 0.436, 0.7492, 0.2114], ["S", "2i", 0.3137, 0.2029, 0.6609]], "relaxed_in": "r²SCAN+rVV10", "starting_structure": "a measured one from the Crystallography Open Database"}, "ground_state": {"method": "r²SCAN+rVV10", "program": "dft", "energy_above_hull_meV_per_atom": 134, "band_gap_eV": 3.24, "magnetic_order": "none"}, "notes_on_the_results": {"notes": ["With 2% less and more volume (steps of 0.02 in ln V), and the shape and atoms relaxed, the pressure changes by +0.24 and −0.20 GPa, which is a bulk modulus of 10.9 GPa. Each 1% of volume changes a by 0.43%, b by 0.35% and c by 0.22%, and the angles too.", "The r²SCAN+rVV10 gap changes by −11 meV when squeezed and by +12 meV when stretched, so dE/d ln V is 0.56 eV and dE/dP is −51.4 meV per GPa.", "The least direct gap changes by −9 meV when squeezed and by +8 meV when stretched, so its dE/d ln V is 0.43 eV and its dE/dP is −39.4 meV per GPa.", "A slope of under 1 eV in the volume is within the method's error, so even its sign is unsure.", "The remaining notes are on the crystal's structure and ground state.", "Its volume ends 10% smaller than in the measured structure from which it began. The calculation leaves out thermal and zero-point expansion."]}, "run_times": {"this_property": ["r²SCAN+rVV10 relaxation in a fixed cell, 11 runs (58 atoms, 80 k-points): from 33 s (7 steps) to 1.9 min (10 steps) on 16 vCPUs, summing to 13 min.", "r²SCAN+rVV10 single point with band energies, 3 runs (58 atoms, 18 k-points): from 9 s (bands at 54 k-points) to 16 s (bands at 53 k-points) on 16 vCPUs, summing to 41 s.", "Together these used 3.7 vCPU-hours."]}}